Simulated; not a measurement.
{"property": "how strain changes a hop's barrier", "host": "rhombohedral LaAlO3", "formula": "LaAlO3", "defect": "an interstitial N", "symbol": "N_i", "method": "Plane-wave PAW DFT, in a supercell of 160 sites with one k-point away from Γ, Gaussian smearing of 0.01 eV and no symmetry, at 0 K and without vibrations, dispersion or spin–orbit coupling. The starts are the lowest form and the highest saddle of the lowest path for long-range travel that a search with elastic bands had found in r²SCAN, without strain and with an older build. r²SCAN relaxed the atoms to 0.005 eV/Å without strain, and to 0.01 at each strain of the series. The saddle, to twice those forces, came from a minimum-mode search that tested its curvature and order once but not its ends, and was mostly followed by relaxations across that mode and our own Newton steps along it. HSE06 and PBEsol each moved the atoms again, without strain. Each method has its own lattice and elastic constants, and its cutoff's middle is 570 eV in r²SCAN, 510 eV in HSE06 and 510 eV in PBEsol. Each relaxed cell was searched for lower electronic states. A strained one starts from the unstrained structure and magnetic order, so another form may come lower under strain. Dipoles come from the stress less the perfect supercell's, averaged over the defect's own symmetry. Charged formation energies have Kumagai and Oba's correction, with r²SCAN's static permittivity and its slope in the strain. Their dipoles take the band edge's own slope, in place of the program's estimated offset. A barrier is a plain difference of energies.", "known_error": "This kind missed its check against measurements. The main methods missed five measured migration volumes, all small, by 93% of their mean size on average. Only one was in a host with a gap, germanium, where r²SCAN has the right sign but over twice the size. No saddle's anisotropy was checked. A migration volume can depend on the supercell's size, mostly in oxides and Ge. In r²SCAN a larger supercell changed 13 of 77 migration volumes by over 10% and 0.5 Å³, with a median of 19% among those. Ten of them were among the 32 in oxides, and two among the five in Ge.", "definitions": "Strain and stress are positive in tension. The conventional cell's a lies along x and its b in the plane of x and y, and tensors are listed as xx, yy, zz, yz, xz and xy. The elastic dipole is minus the formation energy's slope in the strain, with the atoms' chemical potentials fixed. The relaxation volume is that energy's slope in the pressure, where 1 Å³ is 6.24 meV/GPa. It's the crystal's change of volume at a fixed number of sites. An atom's listed neighbours are only its nearest, and may leave out bonds that are over about a tenth longer. A charged defect's values depend on where its electrons go, and have the Fermi level tied to the valence band's top unless they name the conduction band. Where a strain splits either edge, dipoles and slopes take its mean. The barrier is the saddle's energy over the lowest form's, which needn't lie beside it, and leaves out the defect's formation. The migration dipole is the saddle's less the mean over the lowest form's orientations, and a positive migration volume means that pressure raises the barrier. Under biaxial strain the crystal is a film on the named plane with a free face, and under uniaxial stress a bar along the named direction with free sides, both by linear elasticity. Slopes are for the printed orientation under each equivalent plane or direction. The series takes at each sign the one that lowers the energy most, as if the defect could turn, and does so for the form and the saddle separately, so it gives the easiest copy of this hop, which needn't be enough for long-range travel. The barrier's slopes hold only while a strain splits the lowest form's orientations by less than kT.", "notes": ["This host's stress is far from linear in a strain of 1%, so its elastic constants, and the volumes and slopes that rest on them, are rough.", "Another form lay within 0.15 eV of the lowest, and could fall below it under strain.", "Another path's top lay within 0.15 eV of this saddle, and could come lower under strain.", "This charge needn't be the stable one at a given Fermi level.", "At a uniaxial strain of +1% in r²SCAN, the lowest form may have changed its form, as its energy is 16 meV higher than the stresses account for.", "The series has no value for the lowest form at a biaxial strain of -2%, since the whole supercell distorted, so the strained host may not be stable around it.", "At a biaxial strain of -2% in r²SCAN, the saddle may have changed its form, as an atom moved 0.18 Å and its energy is 160 meV higher than the stresses account for.", "At a uniaxial strain of +1% in r²SCAN, the saddle may have changed its form, as its energy is 18 meV higher than the stresses account for."], "host_crystal": {"space_group": "R-3c", "a_b_c_Å": {"r²SCAN": [5.369, 5.369, 13.111], "HSE06": [5.359, 5.359, 13.07], "PBEsol": [5.354, 5.354, 13.05]}, "volume_per_atom_Å3": {"r²SCAN": 10.91, "HSE06": 10.83, "PBEsol": 10.8}, "bulk_modulus_GPa": {"r²SCAN": 200, "HSE06": 200, "PBEsol": 195}, "elastic_constants_in_r²SCAN_GPa": {"C11": 335, "C12": 164, "C13": 95, "C14": 47, "C24": -47, "C33": 427, "C44": 114, "C56": 47, "C66": 86}, "band_gap_eV": {"r²SCAN": 4.39, "HSE06": 5.46, "PBEsol": 3.94}, "gap_under_pressure_meV_per_GPa": {"r²SCAN": -5.9, "HSE06": -9.1, "PBEsol": -7.3}}, "lowest_form": {"charge": -1, "net_spin_μB": 0, "structure_in_r²SCAN": {"point_group_within_0.1_Å": "1", "in_words": "One N has 1 O at 1.42 Å, 1 Al at 1.83 Å, 1 La at 2.30 Å, 1 La at 2.58 Å and 1 La at 2.75 Å, and lies 0.62 Å from a site of O, which in the perfect crystal has 6 neighbours at a mean 2.42 Å. One O has 1 N at 1.42 Å, 1 Al at 1.80 Å and 2 La at 2.33 Å, and lies 0.80 Å from a site of O, which in the perfect crystal has 6 neighbours at a mean 2.42 Å. The host's other largest moves are O by 0.39 Å, O by 0.35 Å and O by 0.32 Å.", "nearest_atoms_Å": ["O 0.41 0.53 0.21", "N -0.41 -0.53 -0.21", "Al 1.55 0.67 -1.18", "Al -1.47 -1.10 1.17", "O 1.80 2.32 -0.17", "La -1.32 -1.03 -2.26", "La -1.35 2.05 -0.02", "La 1.44 0.55 2.30", "O -1.40 -2.75 0.16", "La 1.28 -2.47 0.00", "O -3.00 -0.45 0.16"]}, "Bader_charges_and_volumes_in_r²SCAN": "N -1.10 e and 9.9 Å³; O -1.04 e and 8.5 Å³; the perfect host's Al +2.60 e and 3.0 Å³; the perfect host's La +2.14 e and 16.6 Å³; the perfect host's O -1.58 e and 11.6 Å³", "elastic_dipole_eV": {"r²SCAN": [22.2, 18.9, 17.6, -0.2, -1.6, 11.2], "HSE06": [22.5, 18.3, 17.9, -0.2, -1.8, 11.9], "PBEsol": [20.7, 17.4, 17.1, 0.5, -1.9, 11.1]}, "relaxation_volume_Å3": {"r²SCAN": 15.7, "HSE06": 15.7, "PBEsol": 15.1}, "relaxation_volume_with_the_Fermi_level_at_the_conduction_band_Å3": {"r²SCAN": 16.6, "HSE06": 17.2, "PBEsol": 16.3}}, "saddle": {"charge": -1, "net_spin_μB": 0, "structure_in_r²SCAN": {"point_group_within_0.1_Å": "1", "in_words": "One N lies between the sites, with 1 Al at 1.78 Å, 2 O at 1.84 to 1.85 Å and 2 La at 2.28 Å. The host's other largest moves are O by 0.55 Å, O by 0.42 Å and O by 0.32 Å.", "nearest_atoms_Å": ["N 0.00 0.00 0.00", "Al -0.88 0.54 1.45", "O 0.87 1.59 0.35", "O -1.19 -1.40 0.20", "La 1.98 -1.11 0.19", "La -0.80 0.49 -2.08", "O 1.96 3.76 0.01"]}, "Bader_charges_and_volumes_in_r²SCAN": "N -1.06 e and 9.3 Å³", "elastic_dipole_eV": {"r²SCAN": [17.8, 25.0, 22.1, 1.6, -0.3, 9.2], "HSE06": [17.3, 24.8, 23.1, 1.9, -0.3, 10.0], "PBEsol": [16.1, 23.2, 22.0, 2.3, -0.7, 9.8]}, "relaxation_volume_Å3": {"r²SCAN": 17.3, "HSE06": 17.4, "PBEsol": 16.8}, "relaxation_volume_with_the_Fermi_level_at_the_conduction_band_Å3": {"r²SCAN": 18.2, "HSE06": 18.9, "PBEsol": 17.9}}, "hop": {"largest_moves_between_its_ends": "N by (1.3, 1.2, 0.3) Å", "barrier_eV": {"r²SCAN": 1.18, "HSE06": 1.39, "PBEsol": 1.21}, "migration_dipole_eV": {"r²SCAN": [-2.7, 4.4, 4.6, 1.6, -0.3, 9.2], "HSE06": [-3.1, 4.4, 5.2, 1.9, -0.3, 10.0], "PBEsol": [-3.0, 4.2, 4.9, 2.3, -0.7, 9.8]}, "migration_volume_Å3": {"r²SCAN": 1.6, "HSE06": 1.7, "PBEsol": 1.6}, "slopes_of_the_barrier": {"meV_per_%_of_biaxial_strain": {"(0 0 1)": {"r²SCAN": 4, "HSE06": 11, "PBEsol": 11}}, "meV_per_%_of_strain_under_uniaxial_stress": {"[1 0 0]": {"r²SCAN": 67, "HSE06": 73, "PBEsol": 86}, "[1 1 0]": {"r²SCAN": -157, "HSE06": -170, "PBEsol": -194}, "[0 1 0]": {"r²SCAN": 93, "HSE06": 104, "PBEsol": 112}}}, "classical_rates_with_an_assumed_prefactor_of_1e13_per_s": {"at_400_°C": {"log10_of_hops_per_s": {"r²SCAN": 4.2, "HSE06": 2.6, "PBEsol": 3.9}, "factor_at_1_GPa_of_pressure": {"r²SCAN": 0.84, "HSE06": 0.83, "PBEsol": 0.84}, "range_of_the_methods_in_decades": 1.6}}}, "agreement_of_the_methods": "Each of the defect's volumes and slopes has 3 methods. Of the 9 that aren't close to zero, they agree on every sign, and their range is a median 5% of the largest size.", "series_in_r²SCAN": {"hydrostatic_pressure": {"volume_change_%": [-1.5, 0.0, 1.5], "pressure_GPa": [3.11, 0.0, -2.89], "lowest_form": {"mean_distance_from_N_to_its_1_nearest_O_Å": [1.417, 1.418, 1.419]}, "saddle": {"mean_distance_from_N_to_its_1_nearest_Al_Å": [1.77, 1.777, 1.784]}, "barrier_eV": [1.205, 1.176, 1.146]}, "biaxial_strain_on_(0 0 1)": {"strain_%": [-2.0, -1.0, 0.0, 1.0, 2.0], "stress_GPa": [-9.87, -4.75, 0.0, 4.41, 8.51], "volume_change_per_unit_strain": 1.56, "lowest_form": {"mean_distance_from_N_to_its_1_nearest_O_Å": [null, 1.422, 1.418, 1.411, 1.409]}, "saddle": {"mean_distance_from_N_to_its_1_nearest_Al_Å": [1.77, 1.773, 1.777, 1.782, 1.788]}, "barrier_eV": [null, 1.155, 1.176, 1.175, 1.173]}, "uniaxial_stress_along_[1 0 0]_unless_another_is_named": {"strain_%": [-1.0, 0.0, 1.0], "stress_GPa": [-2.92, 0.0, 3.09], "volume_change_per_unit_strain": 0.35, "lowest_form": {"direction": ["[0 1 0]", null, "[1 1 0]"], "mean_distance_from_N_to_its_1_nearest_O_Å": [1.395, 1.418, 1.418]}, "saddle": {"direction": ["[0 1 0]", null, "[1 1 0]"], "mean_distance_from_N_to_its_1_nearest_Al_Å": [1.777, 1.777, 1.779]}, "barrier_eV": [1.288, 1.176, 1.175]}}, "run_times": ["r²SCAN relaxation and search for lower states of the perfect supercell, in the DFT code (160 atoms): 339 s on 8 vCPUs (AMD EPYC).", "r²SCAN relaxation and search for lower states, in the DFT code (161 atoms): 175 s on 8 vCPUs (AMD EPYC).", "r²SCAN relaxations and searches for lower states under strain of the perfect supercell, in the DFT code, 4 runs (160 atoms): 477 to 950 s each on 8 vCPUs (AMD EPYC).", "r²SCAN relaxations and searches for lower states under strain, in the DFT code (161 atoms): 2,934 s on 8 vCPUs (Intel Xeon).", "r²SCAN saddle search and search for lower states, in the DFT code (161 atoms): 1,042 s on 8 vCPUs (AMD EPYC).", "r²SCAN saddle searches and searches for lower states under strain, in the DFT code (161 atoms): 5,994 s on 8 vCPUs (Intel Xeon).", "HSE06 relaxation and search for lower states of the perfect supercell, in the DFT code (160 atoms): 37 s on one H200.", "HSE06 relaxation and search for lower states, in the DFT code (161 atoms): 893 s on 16 vCPUs (AMD EPYC).", "HSE06 saddle search and search for lower states, in the DFT code (161 atoms): 2,793 s on 16 vCPUs (AMD EPYC).", "PBEsol relaxation and search for lower states of the perfect supercell, in the DFT code (160 atoms): 165 s on 8 vCPUs (AMD EPYC).", "PBEsol relaxation and search for lower states, in the DFT code (161 atoms): 257 s on 8 vCPUs (Intel Xeon).", "PBEsol saddle search and search for lower states, in the DFT code (161 atoms): 315 s on 8 vCPUs (AMD EPYC)."]}